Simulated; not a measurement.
{"formula": "HgBeSe2", "space_group": "P-4m2", "property": "infrared spectrum", "method": {"name": "r²SCAN, from the harmonic vibrations at Γ and the Born charges", "program": "dft", "known_error": "In our tests of r²SCAN on 200 measured infrared and Raman lines of 41 crystals, half of the frequencies were within 1.6% and nine in ten within 7%, soft ones worst, but no intensity was compared with a measurement."}, "notes": ["By symmetry, the optical modes are A1, seen in Raman spectra alone; and 2B2 + 3E, seen in both Raman and infrared spectra.", "Only a few kinds of bond are examined in naming a mode's motion, so it may also stretch others.", "The lines are at their harmonic, transverse frequencies. Stability away from Γ wasn't calculated. Intensities are areas, averaged over directions and for a mole of the formula as it's written. A relative one has the largest as 100, and is null where symmetry forbids the line. Brackets give the direction of the field that is absorbed. Only the main shares of the kinetic energy are given.", "The values leave out spin–orbit coupling."], "caution": "The crystal's structure or ground state is in some doubt; see the notes after the results.", "values": {"infrared_active_lines": 5, "strongest_line_cm-1": 397, "its_intensity_km_per_mol": 938, "total_intensity_km_per_mol": 1513, "highest_polar_longitudinal_frequency_cm-1": 503, "lines": [{"frequency_cm-1": 44, "symmetry": "E (⊥ c)", "relative_intensity": 7, "raman_active": true, "kinetic_energy": "Se 57%, Hg 36%"}, {"frequency_cm-1": 152, "symmetry": "B2 (∥ c)", "relative_intensity": 12, "raman_active": true, "kinetic_energy": "Se 54%, Hg 45%"}, {"frequency_cm-1": 162, "symmetry": "E (⊥ c)", "relative_intensity": 9, "raman_active": true, "kinetic_energy": "Se 91%"}, {"frequency_cm-1": 195, "symmetry": "A1", "relative_intensity": null, "raman_active": true, "kinetic_energy": "Se 100%"}, {"frequency_cm-1": 397, "symmetry": "E (⊥ c)", "relative_intensity": 100, "raman_active": true, "kinetic_energy": "Be 90%", "motion": "stretches Be–Se"}, {"frequency_cm-1": 481, "symmetry": "B2 (∥ c)", "relative_intensity": 34, "raman_active": true, "kinetic_energy": "Be 96%", "motion": "stretches Be–Se"}]}, "structure": {"cell": {"a": 3.915, "c": 5.918}, "sites": [["Hg", "1a", 0, 0, 0], ["Be", "1c", 0.5, 0.5, 0.5], ["Se", "2g", 0, 0.5, 0.3015]], "relaxed_in": "r²SCAN", "starting_structure": "a calculated one from the Open Quantum Materials Database"}, "ground_state": {"method": "r²SCAN", "program": "dft", "energy_above_hull_meV_per_atom": 78, "magnetic_order": "none"}, "notes_on_the_results": {"notes": ["The Born charges, as means over directions and each element's atoms, are 2.71 for Hg, 1.78 for Be and −2.25 for Se.", "The remaining notes are on the crystal's structure and ground state.", "Without spin–orbit coupling, a narrow gap in r²SCAN of a compound of Sb, Te, Hg or Tl can be too wide as well as too narrow."]}, "run_times": {"this_property": ["r²SCAN DFPT Γ-point phonons, permittivity and Born charges with their ground state (4 atoms, 256 k-points, 1,372-point k-mesh for the density and further k-points of its own for the field's response): 3.2 min on 4 vCPUs (Intel Xeon).", "r²SCAN DFPT Γ-point phonons with their ground state (4 atoms, 972 k-points): 24 s on 16 vCPUs (Intel Xeon).", "Together these used 19 vCPU-minutes."]}}